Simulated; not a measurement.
{"formula": "Sr2Al2Ge3", "space_group": "C2/m", "property": "band gap", "method": {"name": "HSE06, without phonons or spin–orbit coupling", "program": "dft", "known_error": "In our tests HSE06 closed several narrow gaps, of up to 0.3 eV, and an optical one of 0.75 eV. A zero can also be false where the real crystal has a lower symmetry."}, "structure": {"cell": {"a": 16.777, "b": 4.207, "c": 12.2, "beta": 125.41}, "sites": [["Sr", "4i", 0.1174, 0, 0.4587], ["Sr", "4i", 0.2329, 0, 0.8388], ["Al", "4i", 0.0815, 0, 0.1426], ["Al", "4i", 0.4673, 0, 0.1938], ["Ge", "4i", 0.1064, 0, 0.9535], ["Ge", "4i", 0.3498, 0, 0.7112], ["Ge", "4i", 0.4327, 0, 0.3809]], "relaxed_in": "r²SCAN", "starting_structure": "a calculated one from the Alexandria database"}, "values": {"band_gap_eV": 0.0}, "ground_state": {"method": "r²SCAN", "program": "dft", "energy_above_hull_meV_per_atom": 29, "band_gap_eV": 0.0, "magnetic_order": "none"}, "run_times": {"this_property": ["HSE06 single point with band energies (14 atoms, 54 k-points, bands at 8 k-points): 40 s on 16 vCPUs (AMD EPYC)."]}}